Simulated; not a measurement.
{"formula": "K3ReO2(CN)4", "space_group": "P-1", "property": "band gap under pressure", "method": {"name": "r²SCAN, from cells of slightly less and more volume with the shape and atoms relaxed, at 0 K", "program": "dft", "known_error": "In our tests of r²SCAN on nine mostly stiff crystals without moments, the gap's dE/d ln V was on average 1.0 eV from the measured one and its dE/dP 7 meV per GPa, though a soft crystal's error per GPa can be many times that."}, "notes": ["The slopes leave out spin–orbit coupling, which can change them.", "The remaining notes are on the crystal's structure and ground state.", "The gap in r²SCAN is typically 20 to 30% too narrow, by our tests."], "caution": "Some of these results are doubtful; see the notes after them.", "structure": {"cell": {"a": 6.315, "b": 6.968, "c": 7.45, "alpha": 107.87, "beta": 110.14, "gamma": 104.72}, "sites": [["K", "1a", 0, 0, 0], ["K", "2i", 0.4588, 0.6648, 0.3032], ["Re", "1g", 0, 0.5, 0.5], ["C", "2i", 0.1007, 0.4022, 0.7487], ["C", "2i", 0.3259, 0.7935, 0.6712], ["O", "2i", 0.1608, 0.3643, 0.3897], ["N", "2i", 0.1549, 0.3421, 0.8808], ["N", "2i", 0.4914, 0.0521, 0.2532]], "relaxed_in": "r²SCAN", "starting_structure": "a measured one from the Crystallography Open Database"}, "values": {"gap_slope_with_pressure_meV_per_GPa": -18.2, "gap_slope_with_log_volume_eV": 0.36, "least_direct_gap_slope_with_log_volume_eV": 0.36, "hydrostatic_bulk_modulus_GPa": 19.7}, "ground_state": {"method": "r²SCAN", "program": "dft", "energy_above_hull_meV_per_atom": 126, "band_gap_eV": 2.84, "band_gap_with_spin_orbit_eV": 2.78, "magnetic_order": "none"}, "notes_on_the_results": {"notes": ["With 2% less and more volume (steps of 0.02 in ln V), and the shape and atoms relaxed, the pressure changes by +0.42 and −0.37 GPa, which is a bulk modulus of 19.7 GPa. Each 1% of volume changes a by 0.41%, b by 0.30% and c by 0.25%, and the angles too.", "The r²SCAN gap changes by −7 meV when squeezed and by +7 meV when stretched, so dE/d ln V is 0.36 eV and dE/dP is −18.2 meV per GPa.", "The gap stays direct, so the least direct gap has nearly the same slope.", "A slope of under 1 eV in the volume is within the method's error, so even its sign is unsure.", "The remaining notes are on the crystal's structure and ground state.", "Learned potentials relaxed some other structures of this formula and put them higher, and DFT didn't calculate them, so one may still be lower."]}, "run_times": {"this_property": ["r²SCAN relaxation in a fixed cell, 9 runs (14 atoms, 150 k-points): from 15 s (3 steps) to 28 s (5 steps) on 16 vCPUs (AMD EPYC), summing to 3.3 min.", "r²SCAN single point with band energies, 3 runs (14 atoms, 36 k-points, bands at 69 k-points): 7 to 8 s each on 16 vCPUs (AMD EPYC), summing to 22 s.", "Together these used 59 vCPU-minutes."]}}